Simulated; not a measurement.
{"formula": "GaAl3N4", "space_group": "Pmn2_1", "property": "surface energy and band edges", "of": {"face": "(1 0 0)", "terminations": ["Al2N2, with GaAlN2 at 1.56 Å beneath it as cut", "GaAlN2, with Al2N2 at 1.56 Å beneath it as cut"]}, "method": {"name": "r²SCAN on a slab, with HSE06 for the band edges that are marked so", "program": "dft", "known_error": "In our tests on ten faces, ionisation energies were on average 0.4 eV off in HSE06 and 0.8 in r²SCAN, and up to 1.1 and 1.7 too low (MgO), and seven faces' affinities 0.3 and 0.4 eV off on average, and up to 0.9 and 1.2; the surface energy is untested."}, "notes": ["The band edges are the crystal's own, and leave out the face's states in the gap, which either side may hold.", "The cut breaks 11.0 Al–N (1.88 to 1.89 Å) and 3.7 Ga–N (1.95 Å) bonds per nm², for the two new faces together.", "The slab's two sides differ, so its energy and stress are their means, and any pair of numbers is in the order of the terminations.", "The slab is bare and stoichiometric. A learned potential (PET-OMat) chose its cut and starting positions, from which r²SCAN relaxed it, with its middle held. A reconstruction may have been missed.", "The remaining notes are on the crystal's structure and ground state.", "The gap in r²SCAN is typically 20 to 30% too narrow, by our tests."], "values": {"mean_surface_energy_J_per_m2": 2.37, "ionisation_energy_eV": [6.16, 6.28], "electron_affinity_eV": [1.97, 2.09], "ionisation_energy_hse06_eV": [6.66, 6.74], "electron_affinity_hse06_eV": [1.7, 1.78], "filled_surface_states_above_valence_top_eV": 0.2, "empty_surface_states_below_conduction_bottom_eV": 0.6, "mean_tensile_surface_stress_averaged_over_directions_N_per_m": -0.9, "outer_atoms_move_out_from_slab_middle_A": [{"N": 0.0, "Al": -0.2}, {"Ga": -0.19, "Al": -0.19, "N": -0.03}]}, "structure": {"cell": {"a": 6.248, "b": 5.41, "c": 5.039}, "sites": [["Ga", "2a", 0, 0.1661, 0], ["Al", "2a", 0, 0.8314, 0.4996], ["Al", "4b", 0.2499, 0.3339, 0.4995], ["N", "2a", 0, 0.1651, 0.3899], ["N", "2a", 0, 0.8248, 0.876], ["N", "4b", 0.2444, 0.6631, 0.3758]], "relaxed_in": "r²SCAN", "starting_structure": "a calculated one from the Alexandria database", "slab": {"atoms": 48, "thickness_A": 18.7, "surface_cell": {"a": 5.04, "b": 5.41, "gamma": 90.0}}}, "ground_state": {"method": "r²SCAN", "program": "dft", "energy_above_hull_meV_per_atom": 2, "magnetic_order": "none"}, "run_times": {"this_property": ["The learned potential PET-OMat, first guess at the structure, which DFT may not use (16 atoms): 9 s on 4 vCPUs (Intel Xeon).", "The learned potential PET-OMat, screening and relaxations of candidate slabs, 3 runs (at most 128 atoms): from 25 s (1 face) to 4.5 min (13 faces) on 16 vCPUs (Intel Xeon), summing to 6.0 min.", "r²SCAN relaxation in a fixed cell, 6 runs (cell with vacuum): from 13 s (32 atoms, 12 k-points, 5 steps) to 27 s (80 atoms, 8 k-points, 4 steps) on 16 vCPUs (AMD EPYC), summing to 2.1 min.", "r²SCAN single point, 8 runs: from 10 s (16 atoms, 4×4×4 k-mesh) to 53 s (48 atoms, 16 k-points, cell with vacuum) on 4 vCPUs (AMD EPYC), summing to 2.9 min.", "r²SCAN single point, 5 runs (cell with vacuum): from 12 s (32 atoms, 16 k-points) to 31 s (80 atoms, 12 k-points) on 16 vCPUs (AMD EPYC), summing to 99 s.", "r²SCAN single point with band energies, 3 runs (cell with vacuum): from 57 s (48 atoms, 16 k-points, bands at 22 k-points) to 63 s (80 atoms, 12 k-points, bands at 22 k-points) on 16 vCPUs (AMD EPYC), summing to 3.0 min.", "r²SCAN single point with band energies, 2 runs (16 atoms, bands at 1 k-point): 7 s (36 k-points) and 9 s (54 k-points) on 4 vCPUs (AMD EPYC).", "HSE06 single point (16 atoms, 36 k-points): 12 s on 16 vCPUs (AMD EPYC).", "HSE06 single point, 3 runs (cell with vacuum): from 84 s (32 atoms, 6 k-points) to 4.7 min (48 atoms, 6 k-points) on 16 vCPUs (AMD EPYC), summing to 9.2 min.", "Together these used 6.2 vCPU-hours.", "These runs were for 3 cuts of its faces together."]}}